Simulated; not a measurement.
{"formula": "W2MoTe2S4", "space_group": "P3m1", "property": "spin–orbit splittings at the band edges", "method": {"name": "r²SCAN with spin–orbit coupling", "program": "dft", "known_error": "In our tests on 11 semiconductors with no atom heavier than tellurium, r²SCAN's split-off energies were typically 5% under the measured ones (in Carrier and Wei, arXiv:cond-mat/0403409), while its gaps are usually too narrow, and its spin splittings have had only one test against measurement (Sakano et al., arXiv:1205.3005)."}, "notes": ["The bands, and so the gap, were made self-consistent with spin–orbit coupling, with no atom moved."], "caution": "The crystal's structure or ground state is in some doubt; see the notes after the results.", "structure": {"cell": {"a": 3.275, "c": 20.295}, "sites": [["W", "1a", 0, 0, 0], ["W", "1b", "1/3", "2/3", 0.3038], ["Mo", "1a", 0, 0, 0.637], ["Te", "1b", "1/3", "2/3", 0.5432], ["Te", "1b", "1/3", "2/3", 0.7307], ["S", "1a", 0, 0, 0.2285], ["S", "1a", 0, 0, 0.3791], ["S", "1b", "1/3", "2/3", 0.0753], ["S", "1b", "1/3", "2/3", 0.9247]], "relaxed_in": "r²SCAN+rVV10", "starting_structure": "a calculated one from the Alexandria database"}, "values": {"r²SCAN_gap_without_the_coupling_eV": 0.06, "r²SCAN_gap_with_the_coupling_eV": 0.0}, "ground_state": {"method": "r²SCAN+rVV10", "program": "dft", "energy_above_hull_meV_per_atom": 88, "magnetic_order": "none"}, "notes_on_the_results": {"notes": ["With the coupling any gap is under 0.05 eV in this functional, so there are no band edges to tell of.", "HSE06 with the coupling keeps a gap, of 0.14 eV.", "The remaining notes are on the crystal's structure and ground state.", "In r²SCAN+rVV10, a gap as narrow as this crystal's is often half the real one, or less.", "Spin–orbit coupling takes the ground state's density of states at the Fermi level from 0.00 to 0.04 per eV per atom."]}, "run_times": {"this_property": ["r²SCAN single point, 2 runs (9 atoms): 9 s (98 k-points) and 15 s (242 k-points) on 4 vCPUs (AMD EPYC).", "r²SCAN single point with band energies, 3 runs (9 atoms, 144 k-points): from 13 s (bands at 21 k-points) to 28 s (bands at 106 k-points) on 4 vCPUs (AMD EPYC), summing to 59 s.", "r²SCAN+SOC single point with band energies (9 atoms, 144 k-points, with a search for the band edges over many further k-points): 34 s on 16 vCPUs (AMD EPYC).", "Together these used 15 vCPU-minutes."]}}